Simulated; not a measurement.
{"formula": "Ba2V4Te3O18", "space_group": "C2/c", "property": "relaxed structure and ground state", "method": {"name": "LAK", "program": "VASP 6.6.1", "in_general": "The crystal is relaxed with density functional theory in VASP, a plane-wave PAW code, using LAK, a meta-GGA functional, with spin. DFT starts from a learned potential's guess (PET-MAD or PET-OMat) where that lies near the starting structure, and from the starting structure too where the guess goes far. A few collinear magnetic orders are tried wherever a moment survives, and the relaxation keeps the starting symmetry unless such an order lowers it. All this is at 0 K, for perfectly ordered crystals, without zero-point energy, spin–orbit coupling, a Hubbard U or long-range dispersion forces. VASP gives the energies, forces and stresses, and our own optimiser moves the atoms and the cell, with the stress corrected for the finite cutoff."}, "values": {"volume_Å3_per_atom": 15.59, "density_g_per_cm3": 4.53, "formation_energy_eV_per_atom": -2.314, "band_gap_eV": 3.3, "least_direct_gap_eV": 3.36, "magnetic_order": "none"}, "structure": {"cell": {"a": 20.036, "b": 5.72, "c": 14.881, "beta": 99.27}, "sites": [["Ba", "8f", 0.1652, 0.07, 0.2954], ["V", "8f", 0.0171, 0.0996, 0.1023], ["V", "8f", 0.2264, 0.0221, 0.0881], ["Te", "4e", 0, 0.6314, 0.25], ["Te", "8f", 0.111, 0.3954, 0.9693], ["O", "8f", 0.0284, 0.1795, 0.984], ["O", "8f", 0.044, 0.149, 0.6848], ["O", "8f", 0.054, 0.215, 0.3762], ["O", "8f", 0.0786, 0.2755, 0.1518], ["O", "8f", 0.0905, 0.3191, 0.8441], ["O", "8f", 0.168, 0.1226, 0.9866], ["O", "8f", 0.1958, 0.1925, 0.6424], ["O", "8f", 0.1943, 0.4246, 0.4361], ["O", "8f", 0.2368, 0.2442, 0.1605]], "relaxed_in": "LAK", "starting_structure": "a measured one from the Crystallography Open Database", "before_relaxation": {"space_group": "C2/c", "cell": {"a": 19.81, "b": 5.619, "c": 14.817, "beta": 98.87}, "sites": [["Ba", "8f", 0.164, 0.0646, 0.2953], ["V", "8f", 0.0176, 0.0934, 0.1012], ["V", "8f", 0.2258, 0.0166, 0.0868], ["Te", "4e", 0, 0.6253, 0.25], ["Te", "8f", 0.1101, 0.3997, 0.9691], ["O", "8f", 0.0253, 0.1855, 0.9816], ["O", "8f", 0.0456, 0.155, 0.6861], ["O", "8f", 0.0528, 0.2106, 0.3734], ["O", "8f", 0.0802, 0.2718, 0.1486], ["O", "8f", 0.0906, 0.3262, 0.8438], ["O", "8f", 0.1667, 0.1241, 0.9864], ["O", "8f", 0.1944, 0.2002, 0.6409], ["O", "8f", 0.1944, 0.4144, 0.4371], ["O", "8f", 0.237, 0.2387, 0.1606]]}}, "measured": ["Measured at an unlisted temperature: a = 19.810 Å, b = 5.619 Å, c = 14.817 Å and β = 98.87° (Liang et al., Journal of Solid State Chemistry, 2017; COD 1560485). The relaxed volume is 3.3% larger. In the measured cell, the relaxed fractional coordinates put every atom within 0.08 Å of its measured place."], "notes_on_the_results": {"notes": ["Relaxed Ba₂V₄Te₃O₁₈: space group C2/c, 54 atoms in the primitive cell, 15.59 Å³ per atom, 4.53 g/cm³", "Neighbours: Ba has 10 O at 2.71 to 3.10 Å. V1 has 5 O (4 at 1.65 to 1.90 and 1 at 2.16 Å) [distorted VO₅ square pyramid]. V2 has 4 O at 1.64 to 1.85 Å [VO₄ tetrahedron, uneven bonds, angles 106 to 114°]. Te1 has 4 O (2 at 1.89 and 2 at 2.12 Å, the nearest two 97° apart). Te2 has 4 O at 1.89 to 2.10 Å. O1 has 2 V at 1.87 and 2.16 Å and 1 Te at 2.10 Å. O2, O6 and O8 have 1 Te at 1.89 to 2.09 Å, 1 V at 1.77 to 1.90 Å (Te–O–V 130 to 136°) and 1 Ba at 2.91 to 3.04 Å. O3 and O4 have 1 V at 1.65 to 1.67 Å and 1 Ba at 2.79 to 2.82 Å. O5 has 2 Te at 1.89 and 2.12 Å (130° apart) and 1 Ba at 2.84 Å. O7 and O9 have 1 V at 1.64 to 1.66 Å and 2 Ba at 2.71 to 3.10 Å. The shortest V–V distance is 3.22 Å and Ba–V 3.51 Å.", "DFT ends in this structure both from the starting structure and from a learned potential's guess.", "Formation energy: −2.314 eV per atom, from bcc Ba (space group Im-3m), bcc V (space group Im-3m, antiferromagnetic in LAK, unlike the real metal), trigonal Te (space group P3_121) and O₂ molecules.", "Magnetism: no moments survive from a start with parallel spins.", "Band gap (LAK): 3.30 eV, indirect, from the zone-boundary point k = (1, 0, 0) to a point near k = (0, 0.17, 0). The least direct gap is 3.36 eV, at a point near k = (0.17, 0.4, 0). Here k is in the reciprocal axes of the conventional cell."]}, "run_times": {"this_calculation": ["The learned potential PET-OMat, first guess at the structure, which DFT may not use (54 atoms): 11 s on 4 vCPUs (Intel Xeon).", "VASP, LAK single point, 3 runs (54 atoms): from 23 min (36 k-points) to 26 min (10 k-points, spin-polarised, light settings) on 16 vCPUs (AMD EPYC), summing to 74 min.", "The learned potential PET-OMat, finite-difference Hessian to precondition DFT's relaxation, 2 runs (54 atoms): 15 to 19 s each on 4 vCPUs (Intel Xeon).", "VASP, LAK relaxation, 2 runs (54 atoms, 7 steps): 63 min (9 k-points) and 77 min (10 k-points) on 16 vCPUs (AMD EPYC).", "VASP, LAK single point with band energies (54 atoms, 15 k-points, bands at 118 k-points): 2.5 h on 16 vCPUs (AMD EPYC).", "Together these used 98 vCPU-hours."]}}